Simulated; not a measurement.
{"formula": "Sr3Sb5", "space_group": "P-1", "property": "plasma frequency and Fermi velocity", "method": {"name": "r²SCAN+rVV10", "program": "The DFT code and BoltzTraP2 26.3.1", "known_error": "In our tests on 28 metals, its plasma frequencies missed the measured ones by 13% in the median and were mostly too high, most of all in the magnets Fe and FeSn, at 1.7 and 2.6 times the measured."}, "notes": ["BoltzTraP2 interpolated the bands from 4862 irreducible k-points. The sums over the Fermi surface are at 300 K, without spin–orbit coupling. The plasma frequency is Drude's, unscreened. All electrons are taken to have one mean free path λ, which isn't calculated. Correlations that make electrons heavier are left out."], "values": {"plasma_frequency_eV": 3.69, "rms_fermi_velocity_1e5_m_per_s": 7.17, "resistivity_times_mean_free_path_1e-16_ohm_m2": 28.6, "lowest_plasma_frequency_eV": 1.39, "highest_plasma_frequency_eV": 5.35, "resistivity_times_mean_free_path_along_best_axis_1e-16_ohm_m2": 14.8, "resistivity_times_mean_free_path_along_worst_axis_1e-16_ohm_m2": 114}, "structure": {"cell": {"a": 6.745, "b": 9.169, "c": 9.228, "alpha": 86.59, "beta": 69.65, "gamma": 81.59}, "sites": [["Sr", "1a", 0, 0, 0], ["Sr", "1f", 0.5, 0, 0.5], ["Sr", "2i", 0.0089, 0.6827, 0.6376], ["Sr", "2i", 0.4751, 0.679, 0.1759], ["Sb", "2i", 0.0509, 0.9234, 0.3455], ["Sb", "2i", 0.0628, 0.3317, 0.7638], ["Sb", "2i", 0.2464, 0.6537, 0.9025], ["Sb", "2i", 0.4384, 0.373, 0.4367], ["Sb", "2i", 0.4613, 0.1124, 0.1488]], "relaxed_in": "r²SCAN+rVV10", "starting_structure": "a calculated one from the Alexandria database"}, "ground_state": {"method": "r²SCAN+rVV10", "program": "dft", "energy_above_hull_meV_per_atom": 76, "magnetic_order": "none"}, "notes_on_the_results": {"notes": ["The plasma frequency is 5.35 eV at 22° from the normal to the ab plane, 3.21 at 16° from [110] and 1.39 at 18° from [1−11], with a root mean square of 3.69. On their own k-mesh, these sums have 0.33 states per eV and atom at the Fermi level.", "The resistivity times λ is 14.8 × 10⁻¹⁶ Ω m² at 25° from the normal to the ab plane, 35.2 at 21° from [110] and 114 at 18° from [1−11], with a harmonic mean of 28.6."]}, "run_times": {"this_property": ["r²SCAN+rVV10 single point with band energies, 13 runs (16 atoms, 96 k-points): from 29 s (bands at 85 k-points) to 2.0 min (bands at 1,216 k-points) on 16 vCPUs, summing to 16 min.", "BoltzTraP2, band interpolation and Boltzmann transport, 4 runs (16 atoms): from 3 s (6 bands, 85 irreducible k-points) to 13 s (7 bands, 1,682 irreducible k-points) on 4 vCPUs (Intel Xeon), summing to 26 s.", "BoltzTraP2, band interpolation and Boltzmann transport (16 atoms, 7 bands, 4,862 irreducible k-points): 86 s on 32 vCPUs (AMD EPYC).", "Together these used 4.9 vCPU-hours."]}}